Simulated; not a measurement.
{"formula": "C28H22N4", "space_group": "P-1", "property": "relaxed structure and formation energy", "method": {"name": "r²SCAN+rVV10", "program": "dft", "known_error": "On molecular and organic crystals with hydrogen in our tests, none with a Hubbard U, it put 14 formation energies 0.1 eV per atom below their measured enthalpies, and made volumes 5% too small, on average. Its competing phases and elements may have used any of our builds. Put on one zero, their energies agreed within 0.13 meV per atom in nine of ten, but about one magnetic run in fifty ended in another state."}, "notes": ["A learned potential took the relaxation's first steps, and DFT finished it. No distortion of lower symmetry was looked for, except any that an order of spins or orbitals brings, so the crystal may be unstable against one.", "The hull is built from a list of measured and predicted phases of these elements, in the same method. Most of those were relaxed by a learned potential and then loosely by DFT, which in a few left the potential's cell as it was.", "The formation energy leaves out zero-point energy, which matters with so much hydrogen.", "The cohesive energy is relative to free atoms, and not to free molecules.", "An organic compound can lie far above the hull and still keep, since its bonds change only over high barriers.", "The groups are judged by their atoms' distances, and leave out bonds to metals.", "A label such as C1 counts that element's sites, in the structure's order.", "The formation energy is relative to graphite, H₂ molecules and N₂ molecules.", "Our list of phases has no other structure of this formula, so none was compared.", "In a crystal of molecules, the gap in r²SCAN+rVV10 was typically 35 to 45% narrower than by G₀W₀ in our tests."], "values": {"formation_energy_eV_per_atom": 0.027, "energy_above_hull_meV_per_atom": 195, "cohesive_energy_eV_per_atom": 5.28, "band_gap_eV": 2.01, "gap_is_direct": false, "least_direct_gap_eV": 2.03, "density_g_per_cm3": 1.44, "volume_Å3_per_atom": 8.87, "magnetic_order": "none", "covalent_groups_of_non_metals_per_formula_unit": {"C28H22N4": 1}, "dimensions_of_bonding": 0, "is_polar": false, "nearest_neighbours_Å": {"C–H": 1.08, "C–N": 1.34, "N–N": 1.35, "C–C": 1.37}, "neighbours": {"C1, C4, C5, C6, C7, C8 and C9": "1 H at 1.08 to 1.09 Å and 2 C at 1.37 to 1.41 Å (C–C–C 120 to 122°)", "C2 and C10": "2 C at 1.38 to 1.47 Å and 1 N at 1.38 to 1.40 Å", "C3, C11 and C14": "3 C at 1.39 to 1.49 Å", "C12": "1 H at 1.08 Å, 1 N at 1.34 Å and 1 C at 1.41 Å (N–C–C 114°)", "C13": "3 H at 1.09 Å and 1 C at 1.49 Å", "H1, H2, H3, H4, H5, H6, H7, H8, H9, H10 and H11": "1 C at 1.08 to 1.09 Å", "N1": "1 N at 1.35 Å and 2 C at 1.38 and 1.40 Å", "N2": "1 C at 1.34 Å and 1 N at 1.35 Å (C–N–N 104°)"}, "lowest_mixture_of_other_formulas": [{"formula": "C", "share_of_atoms": 0.472}, {"formula": "NH3", "space_group": "P2_13", "share_of_atoms": 0.296, "formation_energy_eV_per_atom": -0.365, "structure_is_from": "the Materials Project"}, {"formula": "CH4", "space_group": "I-43m", "share_of_atoms": 0.232, "formation_energy_eV_per_atom": -0.258, "structure_is_from": "the Materials Project"}], "energy_above_that_mixture_meV_per_atom": 195}, "structure": {"cell": {"a": 7.032, "b": 7.546, "c": 9.62, "alpha": 85.52, "beta": 75.86, "gamma": 75.34}, "sites": [["C", "2i", 0.0021, 0.4548, 0.2631], ["C", "2i", 0.037, 0.6248, 0.2698], ["C", "2i", 0.0796, 0.2082, 0.7871], ["C", "2i", 0.1105, 0.298, 0.3244], ["C", "2i", 0.1324, 0.2124, 0.9176], ["C", "2i", 0.1472, 0.0439, 0.7119], ["C", "2i", 0.242, 0.056, 0.9741], ["C", "2i", 0.259, 0.8894, 0.768], ["C", "2i", 0.2528, 0.3128, 0.3952], ["C", "2i", 0.2941, 0.4839, 0.4024], ["C", "2i", 0.3046, 0.8912, 0.9013], ["C", "2i", 0.3939, 0.7358, 0.416], ["C", "2i", 0.4127, 0.7187, 0.964], ["C", "2i", 0.43, 0.5502, 0.4584], ["H", "2i", 0.0815, 0.338, 0.978], ["H", "2i", 0.1185, 0.5541, 0.7856], ["H", "2i", 0.0806, 0.1657, 0.3168], ["H", "2i", 0.1103, 0.0374, 0.6098], ["H", "2i", 0.275, 0.06, 0.0781], ["H", "2i", 0.3089, 0.7631, 0.7084], ["H", "2i", 0.3351, 0.1933, 0.4434], ["H", "2i", 0.334, 0.6101, 0.9672], ["H", "2i", 0.4231, 0.7391, 0.0726], ["H", "2i", 0.4344, 0.331, 0.1016], ["H", "2i", 0.47, 0.8374, 0.4323], ["N", "2i", 0.1861, 0.6346, 0.3367], ["N", "2i", 0.2479, 0.7882, 0.3445]], "relaxed_in": "r²SCAN+rVV10", "before_relaxation": {"source": "a measured one from the Crystallography Open Database", "space_group": "P-1", "cell": {"a": 7.308, "b": 7.594, "c": 9.743, "alpha": 86.33, "beta": 78, "gamma": 74.26}, "sites": [["C", "2i", 0.0086, 0.4568, 0.2689], ["C", "2i", 0.0424, 0.6239, 0.2724], ["C", "2i", 0.0724, 0.2073, 0.7855], ["C", "2i", 0.1167, 0.3008, 0.3305], ["C", "2i", 0.1217, 0.2105, 0.9155], ["C", "2i", 0.1419, 0.0442, 0.7106], ["C", "2i", 0.2317, 0.0551, 0.9708], ["C", "2i", 0.2534, 0.8909, 0.766], ["C", "2i", 0.256, 0.3146, 0.3991], ["C", "2i", 0.2972, 0.4849, 0.4044], ["C", "2i", 0.2983, 0.8924, 0.8978], ["C", "2i", 0.394, 0.7336, 0.414], ["C", "2i", 0.411, 0.7209, 0.9587], ["C", "2i", 0.4301, 0.5501, 0.4581], ["H", "2i", 0.0792, 0.3212, 0.9671], ["H", "2i", 0.0906, 0.5551, 0.7764], ["H", "2i", 0.092, 0.1853, 0.3241], ["H", "2i", 0.1121, 0.0387, 0.6208], ["H", "2i", 0.2619, 0.0602, 0.0605], ["H", "2i", 0.3008, 0.7814, 0.713], ["H", "2i", 0.3255, 0.2101, 0.4433], ["H", "2i", 0.3445, 0.6244, 0.9609], ["H", "2i", 0.4206, 0.7445, 0.0543], ["H", "2i", 0.4586, 0.3183, 0.0993], ["H", "2i", 0.4658, 0.8132, 0.4331], ["N", "2i", 0.1904, 0.6332, 0.3378], ["N", "2i", 0.2502, 0.7871, 0.3428]]}}, "measured": ["Measured at 200 K: a = 7.308 Å, b = 7.594 Å, c = 9.743 Å, α = 86.33°, β = 78.00° and γ = 74.26° (Hsiao and Chu, Chemical Communications, 2021; COD 7129187). The relaxed volume is 5.9% smaller. In the measured cell, the relaxed fractional coordinates put every atom but H within 0.09 Å of its measured place, and every H within 0.24 Å. A measured place of H is often rough, above all where it was found with X-rays, which hardly see H and put it too near the atom that it is bonded to."], "notes_on_the_results": {"notes": ["Its volume ends 6% smaller than in the measured structure from which it began. The calculation leaves out thermal and zero-point expansion.", "The strongest bonds, judged by their lengths, form separate C₂₈H₂₂N₄ groups, and the shortest contact between those is H–H at 2.25 Å. Between atoms other than H it is C–C at 3.30 Å.", "No moments survive from a start with parallel spins.", "The band gap is indirect, from the zone-boundary point k = (0.5, 0, 0.5) to the zone-boundary point k = (0.5, 0.5, 0). The least direct gap lies at the zone-boundary point k = (0.5, 0.5, 0). Here k is in the reciprocal axes of the conventional cell."]}, "run_times": {"relaxation_and_ground_state": ["The learned potential PET-MAD, first guess at the structure, which DFT may not use (54 atoms): 36 s on 4 vCPUs (AMD EPYC).", "r²SCAN+rVV10 single point (54 atoms, 18 k-points, spin-polarised): 11 s on 16 vCPUs (AMD EPYC).", "r²SCAN+rVV10 relaxation, 3 runs (54 atoms): from 6 s (24 k-points, 2 steps) to 28 s (90 k-points, 2 steps) on 16 vCPUs (AMD EPYC), summing to 58 s.", "r²SCAN+rVV10 single point with band energies, 2 runs (54 atoms, 24 k-points): 9 s (bands at 29 k-points) and 18 s (bands at 93 k-points) on 16 vCPUs (AMD EPYC).", "Together these used 28 vCPU-minutes."]}}